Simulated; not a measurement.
{"formula": "SrCd2Sb2", "space_group": "P-3m1", "property": "orbital make-up of the electronic states", "method": {"name": "r²SCAN+rVV10, with Löwdin's projections of the states", "program": "our DFT code", "known_error": "In our tests on 61 crystals, our DFT code and VASP agreed within 0.05 eV on a centre and 1 point on a share nine times in ten, but another choice of orbitals often changes a share by 10 to 60% of itself, and typically moves a centre by 0.1 eV, or by 0.3 for an early metal's d and 0.7 for a metal's p."}, "notes": ["Our DFT code projects the states on free atoms' orbitals, made orthogonal by Löwdin's method, and our own script averages over energy, so counts and shares are approximate.", "A shell's centre is the mean energy of the middle 80% of its filled states, over all its element's atoms, and its marks are the means around their 10% and 90% points. Its count includes its share of the bonds, so a formally empty shell has one too.", "In our tests against measurement (in arXiv:1505.05245 and arXiv:2007.11150), r²SCAN put the d states of Zn and Cd 1.6 to 3.2 eV too high.", "Energies are from the valence-band top, and states are counted down to −17 eV. A shell may have gaps between its marks, so its centre is a mean and needn't be a level. Weight in a distant band can pull a mark far out, and the centre too.", "The shares of the highest filled and the lowest empty state are means over any states that are degenerate with them. Those within 0.3 eV can differ, since a flatter band nearby can outweigh that state.", "The empty d shell of Sr is projected on for the shares, and not for the counts.", "The d shell of Sr is wide enough to take in part of the neighbours' states, so its weight in the filled states can be too high.", "These states are calculated without spin–orbit coupling, which would split Sb 5p, and could mix or swap the make-up of the band edges.", "The remaining notes are on the crystal's structure and ground state.", "The ground state's two gaps alone don't show whether spin–orbit coupling has inverted the bands.", "With spin–orbit coupling a gap in r²SCAN+rVV10 is usually too narrow, unless the bands are inverted, so it needn't be nearer the real one than the gap without."], "caution": "Some of these results are doubtful; see the notes after them.", "values": {"filled_shells": {"Cd 4d": {"electrons_per_atom": 10.0, "centre_eV": -9.21, "lower_mark_eV": -9.7, "upper_mark_eV": -8.7}, "Sb 5s": {"electrons_per_atom": 1.8, "centre_eV": -9.42, "lower_mark_eV": -10.4, "upper_mark_eV": -6.2}, "Sb 5p": {"electrons_per_atom": 4.7, "centre_eV": -2.37, "lower_mark_eV": -4.6, "upper_mark_eV": -1.0}}, "shares_within_0.3_eV_of_the_valence_band_top_percent": {"Sb 5p": 89, "Sr 4d": 4, "Cd 4d": 3, "the rest": 4}, "shares_within_0.3_eV_of_the_conduction_band_bottom_percent": {"Sb 5s": 13, "Sb 5p": 11, "Sr 4d": 5, "Cd 4d": 1, "the rest": 70}, "shares_of_the_highest_filled_state_percent": {"Sb 5p": 95, "Cd 4d": 3, "the rest": 2}, "shares_of_the_lowest_empty_state_percent": {"Sb 5s": 16, "Sb 5p": 3, "Cd 4d": 1, "Sr 4d": 1, "the rest": 80}}, "structure": {"cell": {"a": 4.723, "c": 7.816}, "sites": [["Sr", "1a", 0, 0, 0], ["Cd", "2d", "1/3", "2/3", 0.3691], ["Sb", "2d", "1/3", "2/3", 0.7496]], "relaxed_in": "r²SCAN+rVV10", "starting_structure": "a measured one from the Crystallography Open Database"}, "ground_state": {"method": "r²SCAN+rVV10", "program": "our DFT code", "energy_above_hull_meV_per_atom": 0, "magnetic_order": "none"}, "notes_on_the_results": {"notes": ["The rest of the states lies in shells that aren't named, such as most elements' outer s, or in no orbital, as between the atoms. At the conduction-band bottom it is so large that the named shells are a poor description. Most metals' empty p shells aren't projected on, so their neighbours' counts and shares take in part of that weight.", "The remaining notes are on the crystal's structure and ground state.", "In r²SCAN+rVV10, a gap as narrow as this crystal's is often half the real one, or less."]}, "run_times": {"this_property": ["Our DFT code, r²SCAN+rVV10 single point with density of states, 2 runs (5 atoms, 196 k-points, 1,372-point k-mesh for the density of states): 9 to 10 s each on 16 vCPUs (AMD EPYC).", "Of these, the runs added for the analysis of the shells (methods run: r²SCAN+rVV10) used 2.7 vCPU-minutes.", "Of these, the runs added for the analysis of the band edges (methods run: r²SCAN+rVV10) used 2.4 vCPU-minutes.", "A calculation may also rest on runs that weren't added for it."]}}